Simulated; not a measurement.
{"formula": "Cu3N", "space_group": "Pm-3m", "property": "point defect", "of": {"defect": "N vacancy"}, "method": {"name": "HSE06 supercell at one k-point, with the atoms held where r²SCAN left them after a search in PBEsol, and corrected for its size", "program": "VASP 6.6.1, with our DFT code for the band gap and the permittivities, and pydefect 0.10.1 for the correction", "known_error": "Seven anion vacancies' levels were 0.5 eV from measured ones on average."}, "notes": ["A shallow level's depth isn't the hybrid's own, since the model takes its mass and permittivity from the study in r²SCAN."], "caution": "The crystal's structure or ground state is in some doubt; see the notes after the results.", "structure": {"cell": {"a": 3.788}, "sites": [["Cu", "3c", 0, 0.5, 0.5], ["N", "1b", 0.5, 0.5, 0.5]], "relaxed_in": "r²SCAN", "starting_structure": "a measured one from the Crystallography Open Database"}, "values": {"host_band_gap_eV": 0.87, "stable_charges": [1, 0], "transition_levels": [{"charges": "+1/0", "above_valence_band_eV": 0.85, "below_conduction_band_eV": 0.02, "kind": "shallow donor"}]}, "ground_state": {"method": "r²SCAN", "program": "our DFT code", "energy_above_hull_meV_per_atom": 242, "magnetic_order": "none"}, "notes_on_the_results": {"notes": ["Charges from +3 to −3 were calculated, in a supercell of 64 atoms whose images lie 10.7 Å apart. There, at one mean-value k-point, away from Γ, VASP relaxed 15 defect structures with PBEsol, and then, with r²SCAN, the best at each charge that the defect held. A relaxation stops, often at its first step in the second functional, once it is predicted to gain under 4 meV more in the first or 8 meV in the second, and that gain is counted. One that runs out of steps may have up to 50 meV left. The size correction (after Kumagai and Oba) uses a static permittivity of 12.9.", "VASP then ran HSE06 on two of the defect's structures and on the perfect cell, with the atoms held. Those are the states that were stable in r²SCAN or might become so, and the hybrid hasn't tested any other charge. The valence-band top is the perfect cell's highest level, moved by r²SCAN's step from its k-point to the true top, and the gap of 0.9 eV is HSE06's by our DFT code.", "As the Fermi level rises through the gap, the defect's charge goes from +1 to 0. (+1/0) is shallow: no deeper state of its electron was found, and a hydrogen-like model with a calculated band mass of 0.22 free-electron masses binds it by roughly 0.018 eV. No negative state was found to be stable in the gap.", "Counting from the valence-band top, the study from r²SCAN's energies, in the same gap, has (+1/0) shallow, about 0.018 eV from the conduction-band bottom by a hydrogen-like model.", "At a charge of +1, its 6 nearest Cu (at first 1.89 Å away) move about 0.15 Å inwards.", "The remaining notes are on the crystal's structure and ground state.", "Learned potentials relaxed some other structures of this formula and put them higher, and DFT didn't calculate them, so one may still be lower.", "In r²SCAN, a gap as narrow as this crystal's is often half the real one, or less."]}, "run_times": {"this_property": ["Our DFT code, r²SCAN single point (4 atoms, 256 k-points): 4 s on 4 vCPUs (AMD EPYC).", "Our DFT code, HSE06 single point with band energies (4 atoms, 256 k-points, bands at 1 k-point): 12 s on 16 vCPUs (AMD EPYC).", "Our DFT code, HSE06 single point (4 atoms, 256 k-points): 6 s on 16 vCPUs (AMD EPYC).", "Our DFT code, r²SCAN single point with band energies (4 atoms, 500 k-points, bands at 4 k-points): 5 s on 4 vCPUs (AMD EPYC).", "Our DFT code, r²SCAN DFPT Γ-point phonons, permittivity and Born charges with their ground state (4 atoms, 500 k-points, 5,324-point k-mesh for the density and further k-points of its own for the field's response): 89 s on 4 vCPUs (Intel Xeon).", "pydefect, finite-size charge corrections, 18 runs: 1 to 3 s each on 4 vCPUs (AMD EPYC), summing to 43 s.", "Its runs, timed or not, include those on the perfect crystal, and the semilocal search for the defect's structures."]}}